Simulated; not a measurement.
{"formula": "CuAlBr4", "space_group": "P-42c", "property": "point defect", "of": {"defect": "interstitial Al"}, "method": {"name": "HSE06 supercell at one k-point, with the atoms held where r²SCAN+rVV10 left them after a search in PBEsol, and corrected for its size", "program": "VASP 6.6.1, with our DFT code for the band gap and the permittivities, and pydefect 0.10.1 for the correction"}, "notes": ["Charges from +3 to −1 were calculated, in a supercell of 48 atoms whose images lie 11.2 Å apart. There, at one mean-value k-point, away from Γ, VASP relaxed 15 defect structures with PBEsol, and then, with r²SCAN+rVV10, the best at each charge that the defect held. A relaxation stops, often at its first step in the second functional, once it is predicted to gain under 4 meV more in the first or 8 meV in the second, and that gain is counted. One that runs out of steps may have up to 50 meV left. The size correction (after Kumagai and Oba) uses a static permittivity of 4.6 to 5.6 by axis.", "Each charge's spin was chosen at a k-point that splits degenerate levels, and in PBEsol unless another came close there, so a higher one may be the true one. Only its likeliest places were calculated, so a lower one may have been missed. Only the nearest neighbours are listed, so longer bonds may be left out.", "The remaining notes are on the crystal's structure and ground state.", "r²SCAN+rVV10 puts Cu's and Ag's filled d levels too high, so such a compound's gap is typically 1 to 2 eV too narrow, and can close."], "caution": "Some of these results are doubtful; see the notes after them.", "structure": {"cell": {"a": 5.617, "c": 10.573}, "sites": [["Cu", "2e", 0, 0, 0], ["Al", "2b", 0.5, 0, 0.25], ["Br", "8n", 0.2479, 0.265, 0.6267]], "relaxed_in": "r²SCAN+rVV10", "starting_structure": "a measured one from the Crystallography Open Database"}, "values": {"host_band_gap_eV": 3.99, "stable_charges": [3, 1, 0, -1], "transition_levels": [{"charges": "+3/+1", "above_valence_band_eV": 0.63, "below_conduction_band_eV": 3.35}, {"charges": "+1/0", "above_valence_band_eV": 2.67, "below_conduction_band_eV": 1.31}, {"charges": "0/-1", "above_valence_band_eV": 3.21, "below_conduction_band_eV": 0.78}]}, "ground_state": {"method": "r²SCAN+rVV10", "program": "our DFT code", "energy_above_hull_meV_per_atom": 0, "magnetic_order": "none"}, "notes_on_the_results": {"notes": ["VASP then ran HSE06 on five of the defect's structures and on the perfect cell, with the atoms held. Those are the states that were stable in r²SCAN or might become so, and the hybrid hasn't tested any other charge. The valence-band top is the perfect cell's highest level, moved by r²SCAN's step from its k-point to the true top, and the gap of 4.0 eV is HSE06's by our DFT code.", "As the Fermi level rises through the gap, the defect's charge goes from +3 to +1, then 0, then −1. (+3/+1) lies 0.63 eV above the valence-band top and 3.35 eV below the conduction-band bottom. It takes more than one electron at once (negative U), and there the charge +2 lies 0.17 eV higher. (+1/0) lies 2.67 eV above the valence-band top and 1.31 eV below the conduction-band bottom. (0/−1) lies 3.21 eV above the valence-band top and 0.78 eV below the conduction-band bottom.", "Counting from the valence-band top, the study from r²SCAN+rVV10's energies, in the same gap, has (+3/+1) at 0.70 eV; (+1/0) at 2.49 eV; (0/−1) at 3.30 eV.", "At a charge of +3, it has 4 Br at 2.26 to 2.37 Å, and one Al atom has moved 1.2 Å away from it. At a charge of +1, it has 1 Cu at 2.32 Å and 3 Br at 2.56 to 2.76 Å, and one Br atom has moved 0.8 Å away from it. At a charge of 0, with one unpaired electron and 37% of the atoms' spin on one Al, it has 1 Cu at 2.32 Å, 2 Br at 2.56 Å and 1 Al at 2.79 Å, and 2 Br atoms have moved 0.9 to 1.1 Å away from it. At a charge of −1, it has 1 Cu at 2.29 Å, 1 Br at 2.38 Å and 1 Al at 2.49 Å, and one Br atom has moved 1.2 Å off its site.", "HSE06 often makes so wide a gap too narrow, by a few tenths of an eV or, in the widest, by over 2 eV, so levels may lie further from one edge or both than is given, and one just inside the true gap may be missed."], "on_the_method": {"known_error": "This sort of defect wasn't checked systematically, but donors' levels deeper than 0.1 eV were 0.3 eV from measured ones on average, and anion vacancies' 0.5 eV."}}, "run_times": {"this_property": ["Our DFT code, r²SCAN single point, 2 runs (12 atoms): 8 s (36 k-points) and 15 s (128 k-points) on 4 vCPUs (AMD EPYC).", "Our DFT code, r²SCAN single point with band energies, 3 runs (12 atoms): from 6 s (36 k-points, bands at 6 k-points) to 17 s (36 k-points, bands at 43 k-points) on 4 vCPUs (AMD EPYC), summing to 37 s.", "Our DFT code, HSE06 single point with band energies (12 atoms, 32 k-points, bands at 1 k-point): 52 s on 16 vCPUs (AMD EPYC).", "Our DFT code, r²SCAN DFPT Γ-point phonons, permittivity and Born charges with their ground state (12 atoms, 75 k-points, further k-points of its own for the field's response): 38 s on 16 vCPUs (AMD EPYC).", "pydefect, finite-size charge corrections, 20 runs: 1 to 3 s each on 4 vCPUs, summing to 41 s.", "Its runs, timed or not, include those on the perfect crystal, and the semilocal search for the defect's structures."]}}